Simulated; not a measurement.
{"formula": "Sr2Rh3Pt", "space_group": "R-3m", "property": "magnetic moments under pressure", "method": {"name": "r²SCAN, from cells of slightly less and more volume with the shape and atoms relaxed, at 0 K", "program": "dft", "known_error": "In our tests of r²SCAN on three strongly magnetic metals, the net moment's fall with pressure was within 12% of the measured one in two of them, but three times too small in YFe₂, and in 29 crystals whose d ln m/d ln V was 1 or more, another meta-GGA found no magnetic order in half, and typically differed by a factor of two in the rest."}, "notes": ["The values leave out spin–orbit coupling."], "caution": "The crystal's structure or ground state is in some doubt; see the notes after the results.", "structure": {"cell": {"a": 5.437, "c": 13.454}, "sites": [["Sr", "6c", 0, 0, 0.3755], ["Rh", "9d", 0.5, 0, 0.5], ["Pt", "3a", 0, 0, 0]], "relaxed_in": "r²SCAN", "starting_structure": "a guess, made by putting other elements into another crystal's structure, and relaxing or resizing it with learned potentials"}, "values": {"log_moment_slope_with_log_volume": null, "hydrostatic_bulk_modulus_GPa": 121}, "ground_state": {"method": "r²SCAN", "program": "dft", "energy_above_hull_meV_per_atom": 0, "magnetic_order": "ferromagnetic", "kind_of_order_is_decided_in_this_method": false}, "notes_on_the_results": {"notes": ["With 2% less and more volume (steps of 0.02 in ln V), and the shape and atoms relaxed, in the same magnetic order, the pressure changes by +2.56 and −2.30 GPa, which is a bulk modulus of 121 GPa. Each 1% of volume changes a by 0.29% and c by 0.41%.", "The moments are lost when squeezed, so no slope is given. From the squeezed cell to the stretched one, the integral of the spin density's size is 0.024, 0.062 and 0.093 μB per atom.", "The remaining notes are on the crystal's structure and ground state.", "The magnetic order is undecided, since the lowest states are too close to rank with confidence. DFT often gives a metal weak moments that the real one lacks, so this one's may not be real."]}, "run_times": {"this_property": ["r²SCAN relaxation in a fixed cell, 7 runs (6 atoms, 9×9×9 k-mesh, spin-polarised): from 10 s (1 step) to 18 s (3 steps) on 16 vCPUs (AMD EPYC), summing to 97 s."]}}